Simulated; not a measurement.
{"series": "Responses to fields and strains: AlN with n Y on cation sites, in a cell of 48 formula units, as a film at -2% strain", "what_changes": "the number n", "about": "These values are gathered from the members' own records, and the series may have further members that aren't given here. A pair of members is compared in the methods that have both. The methods disagree on it if two put it in opposite orders, each by more than any stated margin, and it's otherwise too close to tell if one is within that margin. Signs are counted likewise. A percentage is null where the mean size is within the margin. Agreement between methods doesn't show that they're right.", "quantities": [{"quantity": "the wurtzite phase's static permittivity along c", "methods_and_checks": ["DFT, for one domain at 0 K, from structures that the learned potential PET-MAD proposed. Each functional has its own relaxations. Against measurements, the static permittivity of stress-free cells in r²SCAN+rVV10 had errors of −35 to +15% (9 values) in AlN and its alloys."], "members": [{"member": "n = 0 (Al48N48)", "r²SCAN+rVV10": 8.81, "r²SCAN": 8.84, "PBEsol": 9.41, "LDA": 9.16}, {"member": "n = 4 (Al44Y4N48)", "r²SCAN+rVV10": 9.79, "r²SCAN": 9.83, "PBEsol": 10.42, "LDA": 10.16}, {"member": "n = 8 (Al40Y8N48)", "r²SCAN+rVV10": 10.79, "r²SCAN": 10.84, "PBEsol": 11.44, "LDA": 11.18}, {"member": "n = 16 (Al32Y16N48)", "r²SCAN+rVV10": 12.6, "r²SCAN": 12.66, "PBEsol": 13.28, "LDA": 13.0}], "agreement": {"margin": 0.05, "all methods": {"on_each_member's_sign": {"agree": 4, "disagree": 0}, "on_each_pair's_order": {"agree": 6, "disagree": 0}}, "r²SCAN against r²SCAN+rVV10": {"on_each_member's_sign": {"agree": 4, "disagree": 0}, "on_each_pair's_order": {"agree": 6, "disagree": 0}, "mean_difference": 0.045, "mean_absolute_difference_as_percent_of_the_mean_size": 0.4, "mean_absolute_difference_in_changes_between_members_as_percent_of_their_mean_size": 0.8}, "PBEsol against r²SCAN+rVV10": {"on_each_member's_sign": {"agree": 4, "disagree": 0}, "on_each_pair's_order": {"agree": 6, "disagree": 0}, "mean_difference": 0.64, "mean_absolute_difference_as_percent_of_the_mean_size": 6.1, "mean_absolute_difference_in_changes_between_members_as_percent_of_their_mean_size": 2.1}, "LDA against r²SCAN+rVV10": {"on_each_member's_sign": {"agree": 4, "disagree": 0}, "on_each_pair's_order": {"agree": 6, "disagree": 0}, "mean_difference": 0.378, "mean_absolute_difference_as_percent_of_the_mean_size": 3.6, "mean_absolute_difference_in_changes_between_members_as_percent_of_their_mean_size": 1.4}}}, {"quantity": "the wurtzite phase's e33, in C/m²", "methods_and_checks": ["DFT, for one domain at 0 K, from structures that the learned potential PET-MAD proposed. Each functional has its own relaxations. Against measurements, the constants e of stress-free cells in r²SCAN+rVV10 had errors of −13 to +24% (14 values) in AlN and its alloys."], "members": [{"member": "n = 0 (Al48N48)", "r²SCAN+rVV10": 1.18, "r²SCAN": 1.13, "PBEsol": 1.24, "LDA": 1.3}, {"member": "n = 4 (Al44Y4N48)", "r²SCAN+rVV10": 1.33, "r²SCAN": 1.28, "PBEsol": 1.39, "LDA": 1.45}, {"member": "n = 8 (Al40Y8N48)", "r²SCAN+rVV10": 1.37, "r²SCAN": 1.33, "PBEsol": 1.44, "LDA": 1.51}, {"member": "n = 16 (Al32Y16N48)", "r²SCAN+rVV10": 1.65, "r²SCAN": 1.58, "PBEsol": 1.72, "LDA": 1.8}], "agreement": {"margin": 0.015, "all methods": {"on_each_member's_sign": {"agree": 4, "disagree": 0}, "on_each_pair's_order": {"agree": 6, "disagree": 0}}, "r²SCAN against r²SCAN+rVV10": {"on_each_member's_sign": {"agree": 4, "disagree": 0}, "on_each_pair's_order": {"agree": 6, "disagree": 0}, "mean_difference": -0.0525, "mean_absolute_difference_as_percent_of_the_mean_size": 3.8, "mean_absolute_difference_in_changes_between_members_as_percent_of_their_mean_size": 6.2}, "PBEsol against r²SCAN+rVV10": {"on_each_member's_sign": {"agree": 4, "disagree": 0}, "on_each_pair's_order": {"agree": 6, "disagree": 0}, "mean_difference": 0.065, "mean_absolute_difference_as_percent_of_the_mean_size": 4.7, "mean_absolute_difference_in_changes_between_members_as_percent_of_their_mean_size": 2.8}, "LDA against r²SCAN+rVV10": {"on_each_member's_sign": {"agree": 4, "disagree": 0}, "on_each_pair's_order": {"agree": 6, "disagree": 0}, "mean_difference": 0.133, "mean_absolute_difference_as_percent_of_the_mean_size": 9.6, "mean_absolute_difference_in_changes_between_members_as_percent_of_their_mean_size": 7.6}}}, {"quantity": "the wurtzite phase's d33 with its plane clamped, in pm/V", "methods_and_checks": ["DFT, for one domain at 0 K, from structures that the learned potential PET-MAD proposed. Each functional has its own relaxations. Against measurements, the constants d of stress-free cells in r²SCAN+rVV10 had errors of −22 to +28% (9 values) in AlN and its alloys."], "members": [{"member": "n = 0 (Al48N48)", "r²SCAN+rVV10": 2.65, "r²SCAN": 2.56, "PBEsol": 3.0, "LDA": 3.0}, {"member": "n = 4 (Al44Y4N48)", "r²SCAN+rVV10": 3.54, "r²SCAN": 3.43, "PBEsol": 3.99, "LDA": 3.99}, {"member": "n = 8 (Al40Y8N48)", "r²SCAN+rVV10": 4.15, "r²SCAN": 4.03, "PBEsol": 4.72, "LDA": 4.73}, {"member": "n = 16 (Al32Y16N48)", "r²SCAN+rVV10": 6.4, "r²SCAN": 6.15, "PBEsol": 7.2, "LDA": 7.22}], "agreement": {"margin": 0.05, "all methods": {"on_each_member's_sign": {"agree": 4, "disagree": 0}, "on_each_pair's_order": {"agree": 6, "disagree": 0}}, "r²SCAN against r²SCAN+rVV10": {"on_each_member's_sign": {"agree": 4, "disagree": 0}, "on_each_pair's_order": {"agree": 6, "disagree": 0}, "mean_difference": -0.142, "mean_absolute_difference_as_percent_of_the_mean_size": 3.4, "mean_absolute_difference_in_changes_between_members_as_percent_of_their_mean_size": 4.1}, "PBEsol against r²SCAN+rVV10": {"on_each_member's_sign": {"agree": 4, "disagree": 0}, "on_each_pair's_order": {"agree": 6, "disagree": 0}, "mean_difference": 0.542, "mean_absolute_difference_as_percent_of_the_mean_size": 13.0, "mean_absolute_difference_in_changes_between_members_as_percent_of_their_mean_size": 12.4}, "LDA against r²SCAN+rVV10": {"on_each_member's_sign": {"agree": 4, "disagree": 0}, "on_each_pair's_order": {"agree": 6, "disagree": 0}, "mean_difference": 0.55, "mean_absolute_difference_as_percent_of_the_mean_size": 13.1, "mean_absolute_difference_in_changes_between_members_as_percent_of_their_mean_size": 13.0}}}, {"quantity": "the wurtzite phase's thickness coupling kt², in %", "methods_and_checks": ["DFT, for one domain at 0 K, from structures that the learned potential PET-MAD proposed. Each functional has its own relaxations. Against measurements, the coupling of stress-free cells in r²SCAN+rVV10 had errors of −4 to +94% (7 values) in AlN and its alloys."], "members": [{"member": "n = 0 (Al48N48)", "r²SCAN+rVV10": 3.9, "r²SCAN": 3.6, "PBEsol": 4.3, "LDA": 4.6}, {"member": "n = 4 (Al44Y4N48)", "r²SCAN+rVV10": 5.1, "r²SCAN": 4.8, "PBEsol": 5.7, "LDA": 6.0}, {"member": "n = 8 (Al40Y8N48)", "r²SCAN+rVV10": 5.6, "r²SCAN": 5.3, "PBEsol": 6.3, "LDA": 6.7}, {"member": "n = 16 (Al32Y16N48)", "r²SCAN+rVV10": 8.6, "r²SCAN": 8.0, "PBEsol": 9.5, "LDA": 10.1}], "agreement": {"margin": 0.15, "all methods": {"on_each_member's_sign": {"agree": 4, "disagree": 0}, "on_each_pair's_order": {"agree": 6, "disagree": 0}}, "r²SCAN against r²SCAN+rVV10": {"on_each_member's_sign": {"agree": 4, "disagree": 0}, "on_each_pair's_order": {"agree": 6, "disagree": 0}, "mean_difference": -0.375, "mean_absolute_difference_as_percent_of_the_mean_size": 6.5, "mean_absolute_difference_in_changes_between_members_as_percent_of_their_mean_size": 6.2}, "PBEsol against r²SCAN+rVV10": {"on_each_member's_sign": {"agree": 4, "disagree": 0}, "on_each_pair's_order": {"agree": 6, "disagree": 0}, "mean_difference": 0.65, "mean_absolute_difference_as_percent_of_the_mean_size": 11.2, "mean_absolute_difference_in_changes_between_members_as_percent_of_their_mean_size": 11.0}, "LDA against r²SCAN+rVV10": {"on_each_member's_sign": {"agree": 4, "disagree": 0}, "on_each_pair's_order": {"agree": 6, "disagree": 0}, "mean_difference": 1.05, "mean_absolute_difference_as_percent_of_the_mean_size": 18.1, "mean_absolute_difference_in_changes_between_members_as_percent_of_their_mean_size": 17.8}}}, {"quantity": "the wurtzite phase's C33, in GPa", "methods_and_checks": ["DFT, for one domain at 0 K, from structures that the learned potential PET-MAD proposed. Each functional has its own relaxations. Against measurements, the stiffness of stress-free cells in r²SCAN+rVV10 had errors of −16 to +14% (19 values) in AlN and its alloys."], "members": [{"member": "n = 0 (Al48N48)", "r²SCAN+rVV10": 444.0, "r²SCAN": 443.0, "PBEsol": 412.0, "LDA": 432.0}, {"member": "n = 4 (Al44Y4N48)", "r²SCAN+rVV10": 375.0, "r²SCAN": 373.0, "PBEsol": 347.0, "LDA": 363.0}, {"member": "n = 8 (Al40Y8N48)", "r²SCAN+rVV10": 330.0, "r²SCAN": 329.0, "PBEsol": 305.0, "LDA": 319.0}, {"member": "n = 16 (Al32Y16N48)", "r²SCAN+rVV10": 257.0, "r²SCAN": 257.0, "PBEsol": 239.0, "LDA": 249.0}], "agreement": {"margin": 1.5, "all methods": {"on_each_member's_sign": {"agree": 4, "disagree": 0}, "on_each_pair's_order": {"agree": 6, "disagree": 0}}, "r²SCAN against r²SCAN+rVV10": {"on_each_member's_sign": {"agree": 4, "disagree": 0}, "on_each_pair's_order": {"agree": 6, "disagree": 0}, "mean_difference": -1.0, "mean_absolute_difference_as_percent_of_the_mean_size": 0.3, "mean_absolute_difference_in_changes_between_members_as_percent_of_their_mean_size": 1.0}, "PBEsol against r²SCAN+rVV10": {"on_each_member's_sign": {"agree": 4, "disagree": 0}, "on_each_pair's_order": {"agree": 6, "disagree": 0}, "mean_difference": -25.8, "mean_absolute_difference_as_percent_of_the_mean_size": 7.3, "mean_absolute_difference_in_changes_between_members_as_percent_of_their_mean_size": 7.4}, "LDA against r²SCAN+rVV10": {"on_each_member's_sign": {"agree": 4, "disagree": 0}, "on_each_pair's_order": {"agree": 6, "disagree": 0}, "mean_difference": -10.8, "mean_absolute_difference_as_percent_of_the_mean_size": 3.1, "mean_absolute_difference_in_changes_between_members_as_percent_of_their_mean_size": 2.1}}}]}